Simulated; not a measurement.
{"formula": "SrLa2RhO6", "space_group": "P2_1/c", "property": "relaxed structure and formation energy", "method": {"name": "r²SCAN", "program": "dft", "known_error": "On oxides and halides in our tests, it missed measured formation enthalpies by 0.07 eV per atom and volumes by 1% on average. Its competing phases and elements may have used any of our builds. Put on one zero, their energies agreed within 0.13 meV per atom in nine of ten, but about one magnetic run in fifty ended in another state."}, "notes": ["A learned potential took the relaxation's first steps, and DFT finished it. No distortion of lower symmetry was looked for, except any that an order of spins or orbitals brings, so the crystal may be unstable against one.", "The hull is built from a list of measured and predicted phases of these elements, in the same method. Most of those were relaxed by a learned potential and then loosely by DFT, which in a few left the potential's cell as it was.", "In our tests the cohesive energies of 22 transition metals missed by 0.4 eV per atom on average, and a compound carries its elements' errors in proportion.", "A label such as O1 counts that element's sites, in the structure's order.", "The formation energy is relative to fcc Sr (ferromagnetic in r²SCAN, unlike the real metal; the moments lower that metal by about 8 meV per Sr atom), double hcp La, fcc Rh and O₂ molecules.", "Our list of phases has no other structure of this formula, so none was compared.", "The calculation leaves out spin–orbit coupling, which is strong on Rh, and can change or remove the moments, and with them the order and any gap.", "r²SCAN can choose the wrong magnetic order, or give one to a crystal that really has none."], "caution": "Some of these results are doubtful; see the notes after them.", "values": {"formation_energy_eV_per_atom": -2.711, "energy_above_hull_meV_per_atom": 68, "cohesive_energy_eV_per_atom": 5.93, "band_gap_eV": 0.25, "gap_is_direct": false, "least_direct_gap_eV": 0.32, "density_g_per_cm3": 6.46, "volume_Å3_per_atom": 14.5, "magnetic_order": "ferromagnetic", "kind_of_order_is_decided_in_this_method": true, "net_moment_μB_per_formula_unit": 1.0, "dimensions_of_bonding": 3, "is_polar": false, "nearest_neighbours_Å": {"Rh–O": 1.98, "La–O": 2.39, "Sr–O": 2.39}, "neighbours": {"La": "8 O at 2.39 to 3.13 Å [1 more O at 3.55 Å]", "Sr": "6 O (2 at 2.39, 2 at 2.43 and 2 at 2.46 Å) [SrO₆ octahedron, angles 83 to 97°]", "Rh": "6 O (2 at 1.98, 2 at 2.00 and 2 at 2.07 Å) [RhO₆ octahedron]", "O1": "1 Rh at 1.98 Å, 1 Sr at 2.39 Å and 3 La (1 at 2.41, 1 at 2.77 and 1 at 2.94 Å)", "O2": "1 Rh at 2.07 Å, 3 La (1 at 2.39, 1 at 2.60 and 1 at 3.13 Å) and 1 Sr at 2.43 Å", "O3": "1 Rh at 2.00 Å, 2 La at 2.39 and 2.48 Å and 1 Sr at 2.46 Å"}, "shortest_distances_of_other_pairs_Å": {"La–Sr": 3.39, "La–Rh": 3.41}, "lowest_mixture_of_other_formulas": [{"formula": "Sr2RhO4", "space_group": "I4_1/acd", "share_of_atoms": 0.35, "formation_energy_eV_per_atom": -2.217, "structure_is_from": "the Materials Project"}, {"formula": "La5Rh2O12", "space_group": "C2/m", "share_of_atoms": 0.317, "formation_energy_eV_per_atom": -2.791, "structure_is_from": "Alexandria"}, {"formula": "La2O3", "space_group": "P-3m1", "share_of_atoms": 0.25, "formation_energy_eV_per_atom": -3.683, "structure_is_from": "the Materials Project"}, {"formula": "LaRhO3", "space_group": "Pnma", "share_of_atoms": 0.083, "formation_energy_eV_per_atom": -2.389, "structure_is_from": "the Materials Project"}], "energy_above_that_mixture_meV_per_atom": 68}, "structure": {"cell": {"a": 5.721, "b": 6.115, "c": 10.143, "beta": 125.21}, "sites": [["La", "4e", 0.2246, 0.0587, 0.7463], ["Sr", "2a", 0, 0, 0], ["Rh", "2d", 0.5, 0, 0.5], ["O", "4e", 0.1647, 0.1755, 0.4465], ["O", "4e", 0.2498, 0.721, 0.4193], ["O", "4e", 0.4077, 0.0632, 0.2809]], "relaxed_in": "r²SCAN", "before_relaxation": {"source": "a guess, made by putting other elements into a known structure and scaling its cell", "space_group": "P2_1/c", "cell": {"a": 5.925, "b": 5.964, "c": 10.269, "beta": 125.23}, "sites": [["La", "4e", 0.239, 0.0391, 0.75], ["Sr", "2a", 0, 0, 0], ["Rh", "2d", 0.5, 0, 0.5], ["O", "4e", 0.164, 0.203, 0.459], ["O", "4e", 0.24, 0.7154, 0.455], ["O", "4e", 0.3277, 0.0175, 0.249]]}}, "notes_on_the_results": {"notes": ["The crystal's relaxation moved far from the starting structure.", "Through its 8 O, La shares faces with 1 Sr and 1 Rh, edges with 4 La, 2 Sr and 2 Rh, and corners with 6 La, 1 Sr and 1 Rh. Through its 6 O, Sr shares faces with 2 La, edges with 4 La, and corners with 2 La and 6 Rh. Through its 6 O, Rh shares faces with 2 La, edges with 4 La, and corners with 2 La and 6 Sr.", "Without a learned potential's first steps, DFT ends in a similar structure, which isn't clearly lower.", "The band gap is indirect, from the zone-boundary point k = (0.5, 0, −1) to Γ. Both edges of the gap belong to the minority spin. The least direct gap within one spin lies at the zone-boundary point k = (0.5, 0, −1). Here k is in the reciprocal axes of the conventional cell.", "Without a U, the gap in r²SCAN of a compound with moments on an open d shell can be several times too narrow."]}, "run_times": {"relaxation_and_ground_state": ["The learned potential PET-MAD, first guess at the structure, which DFT may not use (20 atoms): 13 s on 4 vCPUs (Intel Xeon).", "r²SCAN single point, 4 runs (20 atoms): from 22 s (72 k-points, light settings) to 74 s (36 k-points, spin-polarised) on 4 vCPUs (AMD EPYC), summing to 3.0 min.", "r²SCAN single point, 34 runs (spin-polarised): from 9 s (20 atoms, 72 k-points, light settings) to 1.8 min (40 atoms, 72 k-points) on 16 vCPUs (AMD EPYC), summing to 19 min.", "r²SCAN relaxation, 3 runs (20 atoms, spin-polarised): from 19 s (72 k-points, 4 steps) to 50 s (72 k-points, 10 steps) on 16 vCPUs (AMD EPYC), summing to 1.7 min.", "r²SCAN single point with band energies, 3 runs (20 atoms, 144 k-points, spin-polarised): from 22 s (bands at 20 k-points) to 86 s (bands at 161 k-points) on 16 vCPUs (AMD EPYC), summing to 2.3 min.", "Together these used 6.2 vCPU-hours."]}}